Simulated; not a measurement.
{"formula": "MgGeN2", "space_group": "I-42d", "property": "point defect", "of": {"defect": "Mg on Ge's site"}, "method": {"name": "HSE06 supercell at one k-point, with the atoms held where r²SCAN left them after a search in PBEsol, and corrected for its size", "program": "VASP 6.6.1, with our DFT code for the band gap and the permittivities, and pydefect 0.10.1 for the correction", "known_error": "This sort of defect wasn't checked systematically, but donors' levels deeper than 0.1 eV were 0.3 eV from measured ones on average, and anion vacancies' 0.5 eV; it binds localised holes less deeply than our study in r²SCAN, by up to 2 eV in the widest gaps."}, "notes": ["Charges from +4 to −2 were calculated, in a supercell of 80 atoms whose images lie 9.8 Å apart. There, at one mean-value k-point, away from Γ, VASP relaxed 28 defect structures with PBEsol, and then, with r²SCAN, the best at each charge that the defect held. A relaxation stops, often at its first step in the second functional, once it is predicted to gain under 4 meV more in the first or 8 meV in the second, and that gain is counted. One that runs out of steps may have up to 50 meV left. The size correction (after Kumagai and Oba) uses a static permittivity of 8.3 to 9.7 by axis.", "Only the nearest neighbours are listed, so longer bonds may be left out.", "The remaining notes are on the crystal's structure and ground state.", "The gap in r²SCAN is typically 20 to 30% too narrow, by our tests."], "caution": "Some of these results are doubtful; see the notes after them.", "structure": {"cell": {"a": 4.681, "c": 8.559}, "sites": [["Mg", "4a", 0, 0, 0], ["Ge", "4b", 0, 0, 0.5], ["N", "8d", 0.2889, 0.25, 0.125]], "relaxed_in": "r²SCAN", "starting_structure": "a calculated one from the Alexandria database"}, "values": {"host_band_gap_eV": 3.96, "stable_charges": [0, -1, -2], "further_charges_may_be_stable": true, "transition_levels": [{"charges": "0/-1", "above_valence_band_eV": null, "below_conduction_band_eV": null}, {"charges": "-1/-2", "above_valence_band_eV": 1.56, "below_conduction_band_eV": 2.4}]}, "ground_state": {"method": "r²SCAN", "program": "our DFT code", "energy_above_hull_meV_per_atom": 27, "magnetic_order": "none"}, "notes_on_the_results": {"notes": ["VASP then ran HSE06 on three of the defect's structures and on the perfect cell, with the atoms held. Those are the states that were stable in r²SCAN or might become so, and the hybrid hasn't tested any other charge. The valence-band top is the perfect cell's highest level, moved by r²SCAN's step from its k-point to the true top, and the gap of 4.0 eV is HSE06's by our DFT code.", "As the Fermi level rises through the gap, the defect's charge goes from 0 to −1, then −2. (0/−1) isn't settled: at a charge of 0, a further hole may well be held like the one before it, but this method can't show by how much. (−1/−2) lies 1.56 eV above the valence-band top and 2.40 eV below the conduction-band bottom. It isn't known whether the defect can turn positive.", "Counting from the valence-band top, the study from r²SCAN's energies, in the same gap, has (0/−1) not settled; (−1/−2) at 1.83 eV. That study's energy at a charge of −1 isn't plain r²SCAN's, whose self-interaction tends to spread a carrier. The trapped hole's energy is taken from its orbital, as calculated in the same structure without that carrier.", "At a charge of −2, it has 4 N at 2.02 Å, where Ge had 4 N at 1.87 Å. At a charge of −1, with one unpaired electron and 60% of the atoms' spin on one N, it has 4 N at 1.99 to 2.14 Å, where Ge had 4 N at 1.87 Å.", "With self-interaction taken out, the study in r²SCAN traps a hole 1.83 eV from the valence-band top, at a charge of −1. Methods can differ by half an eV or more on such a carrier, even on one structure.", "HSE06 often makes so wide a gap too narrow, by a few tenths of an eV or, in the widest, by over 2 eV, so levels may lie further from one edge or both than is given, and one just inside the true gap may be missed.", "The remaining notes are on the crystal's structure and ground state.", "The crystal lies 27 meV per atom above another structure of this formula, one from the Materials Project in space group Pna2_1."]}, "run_times": {"this_property": ["Our DFT code, r²SCAN single point (8 atoms, 5×5×5 k-mesh): 5 s on 4 vCPUs (AMD EPYC).", "Our DFT code, HSE06 single point with band energies (8 atoms, 75 k-points, bands at 2 k-points): 18 s on 16 vCPUs (AMD EPYC).", "Our DFT code, r²SCAN single point with band energies (8 atoms, 6×6×6 k-mesh, bands at 4 k-points): 6 s on 4 vCPUs (AMD EPYC).", "Our DFT code, r²SCAN DFPT Γ-point phonons, permittivity and Born charges with their ground state (8 atoms, 5×5×5 k-mesh, further k-points of its own for the field's response): 35 s on 4 vCPUs (AMD EPYC).", "pydefect, finite-size charge corrections, 37 runs: 2 to 5 s each on 4 vCPUs, summing to 92 s.", "Its runs, timed or not, include those on the perfect crystal, and the semilocal search for the defect's structures."]}}